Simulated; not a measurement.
{"formula": "W2N", "space_group": "P6_3/mmc", "property": "vacancy", "of": {"defect": "W vacancy", "charge": 0}, "method": {"name": "r²SCAN supercell, relaxed in a fixed cell", "program": "dft", "known_error": "In 25 pure metals the vacancy's energy was 0.3 eV from the measured one on average and up to 1.1 eV off; no alloy or metallic compound was checked, and of magnetic compounds only two oxides, whose O vacancies were 0.3 and 0.9 eV too high."}, "notes": ["It is in a supercell of 72 atoms that repeats every 9.9 Å.", "The values leave out spin–orbit coupling."], "caution": "Some of these results are doubtful; see the notes after them.", "structure": {"cell": {"a": 2.85, "c": 10.33}, "sites": [["W", "4f", "1/3", "2/3", 0.6118], ["N", "2c", "1/3", "2/3", 0.25]], "relaxed_in": "r²SCAN", "starting_structure": "a calculated one from the Alexandria database"}, "values": {"formation_energy_with_its_atom_put_in_its_element_eV": 2.06, "the_same_with_no_atom_moved_eV": 2.62, "element_as": "bcc W (space group Im-3m)", "change_of_net_moment_muB": 0.0}, "ground_state": {"method": "r²SCAN", "program": "dft", "energy_above_hull_meV_per_atom": 72, "magnetic_order": "none"}, "notes_on_the_results": {"notes": ["Relaxing moves the nearest atoms: 3 N by 0.06 Å outwards on average.", "A learned potential (PET-OMat) gave DFT its first guess, and found no other low minimum by pushing the atoms around this vacancy.", "The crystal lies above a mixture that has elemental W, so W's chemical potential in it may be above the element's, which would raise the energy by as much."]}, "run_times": {"this_property": ["The learned potential PET-OMat, relaxations of a supercell with a vacancy (71 atoms, 1 defect position): 27 s on 16 vCPUs (AMD EPYC).", "r²SCAN relaxation in a fixed cell, 2 runs (3×3×3 k-mesh, 5 steps): 58 s (71 atoms) and 71 s (72 atoms) on 16 vCPUs (AMD EPYC).", "r²SCAN single point, 4 runs (71 atoms): from 35 s (3×3×3 k-mesh) to 2.5 min (6×6×6 k-mesh) on 16 vCPUs (AMD EPYC), summing to 5.0 min.", "r²SCAN single point, 2 runs (6 atoms): 5 s (324 k-points) and 10 s (2,592 k-points) on 4 vCPUs (AMD EPYC).", "Together these used 2.1 vCPU-hours.", "Its runs, timed or not, include those on the perfect crystal, but not any shared ones behind its element's energy."]}}